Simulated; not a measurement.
{"formula": "RuAsP", "space_group": "Pmn2_1", "property": "point defect", "of": {"defect": "As vacancy"}, "method": {"name": "r²SCAN supercell at one k-point, searched from several starting structures in PBEsol, corrected for its size, and set against HSE06's band edges", "program": "VASP 6.6.1, with our DFT code for the band edges and the permittivity, and pydefect 0.10.1 for the correction"}, "notes": ["Charges from +3 to −1 were calculated, in a supercell of 48 atoms whose images lie 10.0 Å apart. There, at one mean-value k-point, away from Γ, VASP relaxed eleven defect structures with PBEsol, and then, with r²SCAN, the best at each charge that the defect held. A relaxation stops, often at its first step in the second functional, once it is predicted to gain under 4 meV more in the first or 8 meV in the second, and that gain is counted. One that runs out of steps may have up to 50 meV left. The size correction (after Kumagai and Oba) uses a static permittivity of 28 to 34 by axis.", "This method has missed carriers that trap themselves on low-spin Co in its oxides, so it may miss one on Ru here, and a level near a band edge may in truth be deeper."], "caution": "Some of these results are doubtful; see the notes after them.", "values": {"host_band_gap_eV": 1.0, "stable_charges": null, "transition_levels": [{"charges": "+1/0", "above_valence_band_eV": null, "below_conduction_band_eV": null}, {"charges": "0/-1", "above_valence_band_eV": null, "below_conduction_band_eV": null}], "formation_energy_with_fermi_level_at_valence_band_top_eV": {"+1": null, "0": null, "-1": 3.41}, "formation_energy_with_fermi_level_in_mid_gap_eV": null, "growth_for_these_energies": {"favours_the_defect": "most", "chemical_potentials_from_elements_at_0_K_eV": {"As": -0.45}, "in_equilibrium_with": ["the phases into which the crystal would decompose, in its place", "solid RuAs₂ from the Materials Project", "solid RuP₂ from the Materials Project", "solid RuP from the Materials Project"]}, "opposite_growth": {"chemical_potentials_from_elements_at_0_K_eV": {"As": 0.0}, "in_equilibrium_with": ["the phases into which the crystal would decompose, in its place", "elemental As"], "adds_to_formation_energy_eV": 0.45}, "unpaired_electrons": {"+1": 0, "0": 1, "-1": 0}}, "structure": {"cell": {"a": 2.946, "b": 6.063, "c": 5.273}, "sites": [["Ru", "2a", 0, 0.236, 0], ["As", "2a", 0, 0.6229, 0.1542], ["P", "2a", 0, 0.8838, 0.8204]], "relaxed_in": "r²SCAN", "starting_structure": "a calculated one from the Open Quantum Materials Database"}, "ground_state": {"method": "r²SCAN", "program": "our DFT code", "energy_above_hull_meV_per_atom": 6, "magnetic_order": "none"}, "notes_on_the_results": {"notes": ["Aligned by the mean electrostatic potential, HSE06's valence-band top lies 0.41 eV below r²SCAN's, and its conduction-band bottom 0.10 eV above r²SCAN's, whose gap is 0.49 eV with the supercell's settings. Unless it is said below, a deep level stays put while those edges move, so its depth changes by that edge's shift.", "At a charge of 0 the hole has a wide orbital made of the band's own states, so that hole's energy is counted from the valence-band top, and moves with it from r²SCAN to HSE06. It isn't clear whether one of its orbitals shifts with a band edge from r²SCAN to HSE06, which leaves its acceptor level (between 0.21 and 0.62 eV above the valence-band top) unsettled.", "At a charge of 0, with one unpaired electron and 47% of the atoms' spin on two Ru, its nearest P (at first 2.37 Å away) moves about 0.3 Å outwards, and its 3 nearest Ru (at first 2.49 Å away) move about 0.1 Å outwards. At a charge of +3, its nearest P (at first 2.37 Å away) moves about 0.35 Å outwards, and its 3 nearest Ru (at first 2.49 Å away) move by up to 0.1 Å outwards and 0.1 Å inwards. At a charge of −1, its nearest P (at first 2.37 Å away) moves about 0.3 Å outwards, and its 3 nearest Ru (at first 2.49 Å away) move about 0.1 Å outwards.", "These energies put the crystal 6 meV per atom above its competing phases of other formulas, which is within the functional's error, so it is taken as level with them, which narrows the chemical potentials' range or fixes them.", "At a charge of 0 the defect can capture an electron from the conduction-band bottom, which frees 0.78 eV. Its luminescence isn't settled, since its level (0/−1) turns on whether one of its orbitals moves with a band edge, which is in doubt, so these numbers are only for information. The atoms then move, by 1.0 amu^½ Å in mass-weighted distance, and give 0.10 eV to phonons, so the emission peaks at 0.68 eV. Of that relaxation, 0.04 eV is the correction for the cell's size, mostly for the ions' polarisation beyond it. The motion and its forces are only those within the cell. They relax too little within the cell for the phonons' energy to be told from noise, but by a classical estimate the band is 0.17 eV wide at half its height at 300 K. As it came, that energy is 30 meV, for a Huang–Rhys factor of 3.5, which is only for information. The two states' parabolas cross 1.1 eV up, which is the classical barrier to capture without light. Any error in HSE06's gap passes into these energies.", "These further numbers aren't settled. A state at a charge of +2 isn't counted, since a carrier might trap itself more deeply. If it is counted, then by r²SCAN's own states, at +3, +2, +1, 0 and −1, (+3/0) lies 0.17 eV above the valence-band top, and the metastable (+3/+2) lies 0.21 eV below the conduction-band bottom. A carrier in a wide orbital is counted from its band edge there, and moves with it from r²SCAN to HSE06. The energy of so spread a hole depends on the cell. At its one k-point, the perfect crystal's highest filled level lies 0.34 eV below the valence-band top.", "The energy at a charge of +3 turns on whether one of its orbitals shifts with a band edge from r²SCAN to HSE06, so neither that nor its levels are settled. The closed shell at a charge of +1 came out unstable beside a stable open one, from whose structure it wasn't started. So a lower form or spin of it may have been missed, and its energy and levels aren't settled. That charge may be the lowest in mid-gap, so the energy there isn't settled. Whether a charge more positive than +1 is stable isn't known, since that turns on an energy that this method can't give.", "These numbers aren't settled, and are only for information. The charges that came out stable are +3, 0 and −1. With the Fermi level at the valence-band top, the formation energy came out at 2.70 eV at a charge of +3, 3.28 eV at +1 and 3.20 eV at 0. Counted from the valence-band top, the runs put the level (+3/0) at 0.17 eV and the level (0/−1) at 0.21 eV. In mid-gap the formation energy came out at 2.91 eV.", "Its structure at a charge of +1 isn't described here, and may differ by bonds that are broken or made.", "The remaining notes are on the crystal's structure and ground state.", "In r²SCAN, a gap as narrow as this crystal's is often half the real one, or less."], "on_the_method": {"known_error": "This sort of defect wasn't checked systematically, but donors' levels deeper than 0.1 eV were 0.4 eV from measured ones on average, and anion vacancies' 0.6 eV; formation energies were 0.5 eV off for Schottky and Frenkel pairs, nearly all in halides, and a like calculation of neutral oxygen vacancies was 0.8 eV off."}}, "run_times": {"this_property": ["Our DFT code, r²SCAN single point (6 atoms, 108 k-points): 7 s on 4 vCPUs (Intel Xeon).", "Our DFT code, HSE06 single point with band energies (6 atoms, 225 k-points, bands at 7 k-points): 1.9 min on 16 vCPUs (Intel Xeon).", "Our DFT code, r²SCAN single point with band energies (6 atoms, 250 k-points, bands at 4 k-points): 13 s on 4 vCPUs (Intel Xeon).", "Our DFT code, r²SCAN DFPT Γ-point phonons, permittivity and Born charges with their ground state (6 atoms, 240 k-points, further k-points of its own for the field's response): 24 s on 16 vCPUs (AMD EPYC).", "pydefect, finite-size charge corrections, 15 runs: 2 to 3 s each on 4 vCPUs, summing to 32 s.", "Its runs, timed or not, include those on the perfect crystal, and any on an element, but not those behind its hull of competing phases."]}}